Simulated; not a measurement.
{"title": "Cl* + H* → HCl(g), with one atom from each of two neighbouring top atoms that aren't dimerised (SiH–Cl and SiH–H) on otherwise H-covered Si(001)-2×1, strained by +3.0% in its plane", "sort": "recombinative desorption", "process": "epitaxy on Si from the vapour, or its doping, pretreatment or contamination", "equation": "Cl* + H* → HCl(g)", "surface": "H-covered Si(001)-2×1, strained by +3.0% in its plane: rows of dimers, of which one in eight is opened into two units like those of the dihydride. Each dangling bond bears H, except at the reacting site. The site is two neighbouring top atoms that aren't dimerised (Si and Si), of which the first bears Cl and the second H. Each also has an outer H. In this step one atom leaves each of the two, so that they can dimerise. Both can instead leave one of them, which for H₂ on Si has a far lower barrier, so this needn't be the face's own. In the equation, * marks a group on the surface.", "series": [{"series": "recombinative desorption, as the strain changes (reaction: Cl* + H* → HCl(g); crystal: Si; face: (001)-2×1; cover of the other sites: H; with one atom from each of two neighbouring top atoms that aren't dimerised (SiH–Cl and SiH–H))", "what_changes": "the strain", "here": "strained by +3.0% in its plane"}, {"series": "recombinative desorption, as the site changes (reaction: Cl* + H* → HCl(g); crystal: Si; face: (001)-2×1; cover of the other sites: H; strain: strained by +3.0% in its plane)", "what_changes": "the site", "here": "with one atom from each of two neighbouring top atoms that aren't dimerised (SiH–Cl and SiH–H)"}, {"series": "recombinative desorption, as the reaction changes (crystal: Si; face: (001)-2×1; cover of the other sites: H; site: two neighbouring top atoms that aren't dimerised; strain: strained by +3.0% in its plane)", "what_changes": "the reaction", "here": "Cl* + H* → HCl(g), with one atom from each of two neighbouring top atoms that aren't dimerised (SiH–Cl and SiH–H)"}], "method": {"slab": "The slab has 7 atomic layers, and was built, before its strain, at the bulk's r²SCAN+rVV10 lattice constants. Its lowest two layers are held, as is the underside's ending of H. The top's reconstruction and cover were chosen, and weren't tested against others. For this record DFT relaxed all but the 64 held atoms of the slab's 162 (Si₁₁₂H₄₉Cl), in a periodic cell of 15.84 by 15.84 Å at 90° (2.51 nm²) that is 25 Å high.", "dft": "Plane-wave PAW DFT in our DFT code, with a cutoff of 510 eV (around which the plane waves fade out), the single k-point (0.25, 0.25), Gaussian smearing of 0.02 eV and a dipole correction. Each gas is one molecule in a box, at the same cutoff. Structures were converged on r²SCAN+rVV10's own forces, to 0.03 eV/Å unless a doubt says otherwise, by our optimiser, in which a learned potential only chooses the next point. Each energy is then a single point with a search for lower electronic states, magnetic ones included. The values in HSE06-D3(BJ), rev-vdW-DF2, RPBE and ωB97M-V are such single points on r²SCAN+rVV10's structures, and not those methods' own minima or saddles. RPBE has no dispersion term, so can put a state that dispersion binds, as it does a large adsorbed molecule, far too high.", "search": "Paths were searched with the potential PET-MAD (PET-MAD-S 1.6, learned from r²SCAN without spin), with D3(BJ) added. From 1 choice of reacting atoms it relaxed 283 poses with the bonds half made, tried to climb from 2 of them to saddles, and drove the bonds from 30 other starts, and found 18 paths, repeats included. One of the lowest paths was then tried in DFT. Each saddle has a negative curvature in DFT, and was followed down on both sides. A lower path, or another reaction altogether, may exist.", "clusters": "A value “on a cluster” is the slab's in ωB97M-V, plus the named method's less ωB97M-V's on H15ClSi9, which is cut from each structure around the reacting atoms, with H on its 12 cut bonds. A gas is its own cluster. Those runs are our DFT code's, all-electron and scalar-relativistic, with the functionals in x2c-TZVPPall with added diffuse functions, and with no counterpoise correction. CCSD(T) is on restricted Hartree–Fock orbitals, with a frozen core and frozen natural orbitals, in x2c-TZVPPall, and MP2 adds the step to x2c-QZVPPall with diffuse functions, without extrapolating. Whatever the cluster leaves out, such as most of a molecule's binding by dispersion, stays the hybrid's. As a test of the cut, the change from r²SCAN+rVV10 to ωB97M-V in the barrier differs by 0.01 eV between cluster and slab, or 0% of that value.", "zero_point_terms": "They are harmonic, from the vibrations of 10 atoms at and around the reacting bonds, with all the others held. Each is for r²SCAN+rVV10's own states, and needn't suit a method whose value is between others."}, "known_errors": ["This sort of step missed our check against measurements. Against 6 measured barriers to the desorption of H₂ from Si, Ge and diamond, and of HCl and HBr from Ge, with zero-point terms added and the lowest of our mechanisms for each, r²SCAN+rVV10 was off by 0.33 eV on average (15% of their mean size), and too high in 4. On the same structures the error was 0.34 eV (15%) in HSE06-D3(BJ), 0.43 eV (19%) in rev-vdW-DF2, 0.49 eV (21%) in RPBE. Of 8 differences over 0.3 eV between those cases, r²SCAN+rVV10 had the right sign in 8, and was off by 0.63 eV (39%) on average. Most of the references rest on desorption peaks with an assumed prefactor, and are uncertain by about 15%. The largest misses, on diamond, are each for one mechanism. ", "In 94 random steps of this kind, a second search with two to four times the tries found a path more than 0.1 eV lower, or one with no barrier, in 6, where barriers averaged 1.0 eV. Six slower ones hadn't ended, and neither search can find a mechanism that wasn't among its routes.", "On our structures, mostly of non-metals, VASP's single points repeated 133 of r²SCAN+rVV10's barriers to 0.008 eV on average (1% of their mean size), and 159 reaction energies to 0.012 eV (1%). A finer k-mesh moved such values by under 0.01 eV on average (under 1%), and by 0.17 eV at most.", "Energies are electronic ones, extrapolated to no smearing, with no zero-point, thermal or entropy terms and no spin–orbit coupling. They hold for this slab and coverage, and the slab's size wasn't varied for this case."], "reacting_bonds": {"site_and_mechanism": "the two groups join and leave", "bonds_to_form": ["Cl162–H161"], "bonds_to_break": ["Si12–H161"], "pairs_that_the_search_drew_together": ["Si11–Si12"], "bonds_free_to_break_or_stay": ["Si11–Cl162"]}, "outcome": "One saddle was found on the path.", "values": [{"quantity": "barrier", "definition": "The energy of the saddle less that of the surface before the step.", "eV": {"r²SCAN+rVV10": 2.16, "CCSD(T) on a cluster": 2.43, "HSE06-D3(BJ)": 2.23, "rev-vdW-DF2": 2.01, "RPBE": 2.09, "ωB97M-V": 2.43}, "agreement": "The slab's 4 methods with dispersion span 0.42 eV, or 19% of r²SCAN+rVV10's value.", "zero_point_term_to_add_eV": {"r²SCAN+rVV10": -0.09}}, {"quantity": "reverse barrier", "definition": "The energy of the saddle less that of the path's end.", "eV": {"r²SCAN+rVV10": 1.28, "CCSD(T) on a cluster": 1.56, "HSE06-D3(BJ)": 1.4, "rev-vdW-DF2": 1.18, "RPBE": 1.49, "ωB97M-V": 1.48}, "agreement": "The slab's 4 methods with dispersion span 0.30 eV, or 23% of r²SCAN+rVV10's value.", "zero_point_term_to_add_eV": {"r²SCAN+rVV10": -0.04}}, {"quantity": "reaction energy", "definition": "The energy of the products apart less that of the surface before the step. It's negative where the step releases energy. The surface after was relaxed from this path's end, and may not be in its lowest form.", "eV": {"r²SCAN+rVV10": 1.01, "CCSD(T) on a cluster": 1.02, "HSE06-D3(BJ)": 0.99, "rev-vdW-DF2": 0.96, "RPBE": 0.52, "ωB97M-V": 1.1}, "agreement": "The slab's 4 methods with dispersion agree on the sign, and span 0.14 eV, or 14% of r²SCAN+rVV10's value. RPBE, without dispersion, has the same sign as r²SCAN+rVV10.", "zero_point_term_to_add_eV": {"r²SCAN+rVV10": -0.07}}, {"quantity": "reaction energy before anything leaves", "definition": "The energy of the path's end less that of the surface before the step.", "eV": {"r²SCAN+rVV10": 0.88, "CCSD(T) on a cluster": 0.87, "HSE06-D3(BJ)": 0.83, "rev-vdW-DF2": 0.84, "RPBE": 0.6, "ωB97M-V": 0.95}, "agreement": "The slab's 4 methods with dispersion agree on the sign, and span 0.12 eV, or 14% of r²SCAN+rVV10's value. RPBE, without dispersion, has the same sign as r²SCAN+rVV10.", "zero_point_term_to_add_eV": {"r²SCAN+rVV10": -0.06}}, {"quantity": "desorption energy of what leaves", "definition": "The energy of the products apart less that of the path's end. It includes the surface's relaxation afterwards, and no barrier to it was searched for.", "eV": {"r²SCAN+rVV10": 0.13, "CCSD(T) on a cluster": 0.14, "HSE06-D3(BJ)": 0.16, "rev-vdW-DF2": 0.12, "RPBE": -0.08, "ωB97M-V": 0.15}, "agreement": "The slab's 4 methods with dispersion agree on the sign, and span 0.04 eV, or 31% of r²SCAN+rVV10's value. RPBE, without dispersion, has the opposite sign to r²SCAN+rVV10.", "zero_point_term_to_add_eV": {"r²SCAN+rVV10": -0.01}}], "rate_constants": {"about": "log₁₀ of rates in s⁻¹ over one saddle at one site, by harmonic transition-state theory. Each takes its method's energies, and r²SCAN+rVV10's quantum vibrations of the atoms that the zero-point terms cover, with those under 50 cm⁻¹ raised to that. The spread is that of the methods with dispersion. It isn't the whole error, since tunnelling, other paths, anharmonic motion and the other atoms' entropy are left out. None is given where a barrier is too low for the theory, or from a molecule that the method binds by under 3kT. They haven't been checked against measurements, and aren't rates of growth or etching.", "tables": [{"of": "From the surface before the step over the saddle.", "rates": [{"celsius": 400, "log10_per_second": {"r²SCAN+rVV10": -2.8, "CCSD(T) on a cluster": -4.8, "HSE06-D3(BJ)": -3.3, "rev-vdW-DF2": -1.7, "RPBE": -2.3, "ωB97M-V": -4.8}, "spread_in_decades": 3.1}, {"celsius": 600, "log10_per_second": {"r²SCAN+rVV10": 0.8, "CCSD(T) on a cluster": -0.8, "HSE06-D3(BJ)": 0.4, "rev-vdW-DF2": 1.6, "RPBE": 1.2, "ωB97M-V": -0.8}, "spread_in_decades": 2.4}, {"celsius": 800, "log10_per_second": {"r²SCAN+rVV10": 3.1, "CCSD(T) on a cluster": 1.8, "HSE06-D3(BJ)": 2.8, "rev-vdW-DF2": 3.8, "RPBE": 3.4, "ωB97M-V": 1.8}, "spread_in_decades": 2.0}, {"celsius": 1000, "log10_per_second": {"r²SCAN+rVV10": 4.7, "CCSD(T) on a cluster": 3.6, "HSE06-D3(BJ)": 4.4, "rev-vdW-DF2": 5.2, "RPBE": 4.9, "ωB97M-V": 3.6}, "spread_in_decades": 1.6}]}]}, "states": {"about": "All of these are r²SCAN+rVV10's, unless a key names another method. An atom's number is its place in the cell, and a bonded neighbour is any atom within about 1.3 times the sum of the covalent radii, which at a saddle can be a mere contact. Energies count from the surface before the step, with any arriving gas far away. An imaginary wavenumber is from DFT's curvature along a direction that the optimiser's model gave, so its size is a lower limit. Stiff vibrations are the harmonic ones above 1300 cm⁻¹, of the atoms around the reacting bonds alone. Bader's charges are left out where their basins were doubtful, and on a slab with covalent bonds between like atoms, where their signs can mislead. Löwdin's are on another scale, and are too positive by the electrons that their orbitals miss, as their mean shows. A slab's gap and edges are those of the whole thin slab at its k-points, surface states and underside included, so they aren't the material's own. Those points omit Γ, so they can overstate even the slab's gap, and serve only to compare states. Where a molecule has no bound empty level, its LUMO is a state of its box. The dipole is the whole cell's, and is positive where its positive end is on top.", "in_order": [{"state": "the surface before the step", "is": "a minimum", "energy_eV": 0.0, "lengths_Å": {"Cl162–H161": 2.74, "Si12–H161": 1.48, "Si11–Si12": 4.37, "Si11–Cl162": 2.07}, "stiff_vibrations_per_cm": [2144, 2152, 2227], "bonded_neighbours_Å": {"Si11": "H145 1.49, Cl162 2.07, Si23 2.38, Si27 2.38", "Si12": "H161 1.48, H146 1.49, Si28 2.38, Si24 2.38", "H161": "Si12 1.48", "Cl162": "Si11 2.07"}, "loewdin_charges_e": {"Si11": 0.48, "Si12": 0.26, "H161": -0.05, "Cl162": -0.24, "mean of all atoms": 0.04}, "gap_eV": {"r²SCAN+rVV10": 1.66, "HSE06-D3(BJ)": 2.11}, "band_edges_from_the_vacuum_eV": {"r²SCAN+rVV10": {"highest_filled": -5.52, "lowest_empty": -3.87}, "HSE06-D3(BJ)": {"highest_filled": -5.77, "lowest_empty": -3.66}}, "dipole_e_Å": 0.02}, {"state": "the path's start", "is": "a minimum", "energy_eV": 0.0, "lengths_Å": {"Cl162–H161": 2.74, "Si12–H161": 1.48, "Si11–Si12": 4.39, "Si11–Cl162": 2.07}}, {"state": "the saddle", "is": "a saddle", "energy_eV": 2.16, "lengths_Å": {"Cl162–H161": 1.91, "Si12–H161": 1.72, "Si11–Si12": 2.92, "Si11–Cl162": 3.15}, "angles_deg": {"Si12–H161–Cl162": 121, "Si11–Cl162–H161": 28}, "imaginary_wavenumber_per_cm": 638, "stiff_vibrations_per_cm": [1514, 2203, 2204], "bonded_neighbours_Å": {"Si11": "H145 1.48, H161 1.72, Si27 2.38, Si23 2.38, Si12 2.92", "Si12": "H146 1.48, H161 1.72, Si28 2.38, Si24 2.38, Si11 2.92", "H161": "Si12 1.72, Si11 1.72", "Cl162": "none"}, "loewdin_charges_e": {"Si11": 0.35, "Si12": 0.35, "H161": 0.04, "Cl162": -0.52, "mean of all atoms": 0.04}, "gap_eV": {"r²SCAN+rVV10": 1.64, "HSE06-D3(BJ)": 2.1}, "dipole_e_Å": -0.32}, {"state": "the path's end", "is": "a minimum", "energy_eV": 0.88, "lengths_Å": {"Cl162–H161": 1.28, "Si12–H161": 3.17, "Si11–Si12": 2.42, "Si11–Cl162": 4.14}, "stiff_vibrations_per_cm": [2132, 2140, 2915], "bonded_neighbours_Å": {"Si11": "H145 1.50, Si27 2.39, Si23 2.39, Si12 2.42", "Si12": "H146 1.50, Si28 2.39, Si24 2.39, Si11 2.42", "H161": "Cl162 1.28", "Cl162": "H161 1.28"}, "loewdin_charges_e": {"Si11": 0.14, "Si12": 0.14, "H161": 0.26, "Cl162": -0.18, "mean of all atoms": 0.04}, "gap_eV": {"r²SCAN+rVV10": 1.64, "HSE06-D3(BJ)": 2.09}, "dipole_e_Å": 0.02}, {"state": "the surface after the step", "is": "a minimum", "lengths_Å": {"Si11–Si12": 2.42}, "stiff_vibrations_per_cm": [2150, 2157], "bonded_neighbours_Å": {"Si11": "H145 1.49, Si23 2.39, Si27 2.39, Si12 2.42", "Si12": "H146 1.49, Si24 2.39, Si28 2.39, Si11 2.42"}, "loewdin_charges_e": {"Si11": 0.15, "Si12": 0.15, "mean of all atoms": 0.04}, "gap_eV": {"r²SCAN+rVV10": 1.64, "HSE06-D3(BJ)": 2.09}, "band_edges_from_the_vacuum_eV": {"r²SCAN+rVV10": {"highest_filled": -5.43, "lowest_empty": -3.79}, "HSE06-D3(BJ)": {"highest_filled": -5.67, "lowest_empty": -3.58}}, "dipole_e_Å": 0.14}, {"state": "the leaving gas", "is": "a molecule of HCl", "lengths_Å": {"Cl162–H161": 1.28}, "stiff_vibrations_per_cm": [2971], "bonded_neighbours_Å": {"H161": "Cl162 1.28", "Cl162": "H161 1.28"}, "loewdin_charges_e": {"H161": 0.28, "Cl162": -0.19, "mean of all atoms": 0.05}, "homo_lumo_gap_eV": {"r²SCAN+rVV10": 7.77, "HSE06-D3(BJ)": 8.29}}]}, "structures": {"about": "Positions in Å of the reacting groups and the atoms that hold them, with the vacuum along +z. The slab is periodic in its plane, so two bonded atoms may be printed a cell apart. The minima and saddles are r²SCAN+rVV10's.", "the path's start": "Si11 7.63 7.92 14.84; Si12 12.02 7.92 14.89; Si23 7.99 5.92 13.60; Si24 11.81 5.93 13.60; Si27 7.99 9.92 13.60; Si28 11.81 9.91 13.60; H145 6.16 7.92 15.09; H146 13.42 7.92 15.41; H161 11.11 7.92 16.06; Cl162 8.46 7.92 16.75", "the saddle": "Si11 8.44 7.94 14.79; Si12 11.36 7.94 14.79; Si23 8.03 5.89 13.64; Si24 11.76 5.89 13.64; Si27 8.06 9.94 13.55; Si28 11.74 9.94 13.55; H145 7.82 8.09 16.14; H146 11.97 8.09 16.14; H161 9.90 7.46 15.56; Cl162 9.90 6.06 16.85", "the path's end": "Si11 8.69 7.92 14.76; Si12 11.11 7.92 14.76; Si23 8.05 5.93 13.60; Si24 11.75 5.93 13.60; Si27 8.05 9.90 13.59; Si28 11.75 9.90 13.59; H145 8.20 7.94 16.17; H146 11.60 7.94 16.17; H161 9.88 7.05 17.55; Cl162 9.89 5.94 18.18"}, "run_times": ["relaxations with the learned potential PET-MAD and D3(BJ) (162 atoms): 40 s on 8 vCPUs (AMD EPYC).", "search for the step's paths with the learned potential PET-MAD and D3(BJ), 2 runs (162 atoms): 1,138 to 3,600 s each on 16 vCPUs (AMD EPYC, Intel Xeon).", "r²SCAN+rVV10 relaxation in our DFT code, with the learned potential PET-MAD choosing the steps, 3 runs (160 to 162 atoms): 48 to 150 s each on 16 vCPUs (AMD EPYC, Intel Xeon).", "r²SCAN+rVV10 single point in our DFT code, with a search for lower electronic states, 7 runs (160 to 162 atoms): 93 to 291 s each on 16 vCPUs (AMD EPYC, Intel Xeon).", "r²SCAN+rVV10 search for saddles and their ends in our DFT code, with the learned potential PET-MAD choosing the steps, 2 runs (162 atoms): 2,114 to 2,622 s each on 16 vCPUs (AMD EPYC).", "search for the lowest product with the learned potential PET-MAD and D3(BJ) (162 atoms): 245 s on 16 vCPUs (AMD EPYC).", "r²SCAN+rVV10 relaxation of a molecule in our DFT code, with the learned potential PET-MAD choosing the steps, 2 runs (2 atoms): 13 to 26 s each on 8 vCPUs (AMD EPYC).", "r²SCAN+rVV10 single point of a molecule in our DFT code, with a search for lower electronic states, 2 runs (2 atoms): 12 to 23 s each on 8 vCPUs (AMD EPYC).", "rev-vdW-DF2 single point of a molecule in our DFT code, with a search for lower electronic states, 2 runs (2 atoms): 10 to 15 s each on 8 vCPUs (AMD EPYC).", "RPBE single point of a molecule in our DFT code, with a search for lower electronic states, 2 runs (2 atoms): 5 to 10 s each on 8 vCPUs (AMD EPYC).", "HSE06-D3(BJ) single point of a molecule in our DFT code, with a search for lower electronic states, 2 runs (2 atoms): 10 to 17 s each on 8 vCPUs (AMD EPYC).", "ωB97M-V single point of a molecule in our DFT code, with a search for lower electronic states, 2 runs (2 atoms): 25 to 45 s each on 8 vCPUs (AMD EPYC).", "rev-vdW-DF2 single point in our DFT code, with a search for lower electronic states, 2 runs (160 to 162 atoms): 89 to 100 s each on 16 vCPUs (AMD EPYC).", "RPBE single point in our DFT code, with a search for lower electronic states, 2 runs (160 to 162 atoms): 51 to 64 s each on 16 vCPUs (AMD EPYC).", "HSE06-D3(BJ) single point in our DFT code, with a search for lower electronic states, 2 runs (160 to 162 atoms): 21 to 22 s each on one H200.", "ωB97M-V single point in our DFT code, with a search for lower electronic states, 2 runs (160 to 162 atoms): 61 to 63 s each on one H200.", "r²SCAN+rVV10 force constants by finite differences in our DFT code, 5 runs (160 to 162 atoms): 688 to 1,165 s each on 16 vCPUs (AMD EPYC).", "r²SCAN+rVV10 force constants by finite differences in our DFT code, 2 runs (2 atoms): 21 to 34 s each on 8 vCPUs (AMD EPYC).", "rev-vdW-DF2 single points on 3 structures in our DFT code, with a search for lower electronic states (162 atoms): 466 s on 16 vCPUs (Intel Xeon).", "RPBE single points on 3 structures in our DFT code, with a search for lower electronic states (162 atoms): 291 s on 16 vCPUs (Intel Xeon).", "HSE06-D3(BJ) single points on 3 structures in our DFT code, with a search for lower electronic states (162 atoms): 56 s on one H200.", "ωB97M-V single points on 3 structures in our DFT code, with a search for lower electronic states (162 atoms): 195 s on one H100.", "single points of a molecule or a capped cluster in HSE06-D3(BJ), ωB97M-V, r²SCAN+rVV10, in a triple-zeta basis, in our DFT code, 5 runs (2 to 25 atoms): 3 to 28 s each on 8 vCPUs (AMD EPYC).", "CCSD(T) of a molecule or a capped cluster in a triple-zeta basis, with MP2 in a quadruple-zeta one, in our DFT code, 4 runs (23 to 25 atoms): 58 to 155 s each on 32 vCPUs (AMD EPYC, Intel Xeon).", "CCSD(T) of a molecule or a capped cluster in a triple-zeta basis, with MP2 in a quadruple-zeta one, in our DFT code (2 atoms): 4 s on 8 vCPUs (AMD EPYC)."]}